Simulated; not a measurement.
{"formula": "Ga3VO7", "space_group": "R3m", "property": "Seebeck coefficient against doping and temperature", "of": {"carriers": "electrons"}, "method": {"name": "Boltzmann equation at a constant relaxation time, on r²SCAN's bands with spin–orbit coupling", "program": "The DFT code and BoltzTraP2 26.3.1"}, "notes": ["BoltzTraP2 interpolated the bands from 76 k-points that symmetry leaves distinct, and misses further points near the edges by about 3 meV.", "Each mass is that of one parabolic band with as many electrons and the same conductivity or Seebeck coefficient.", "The values without an axis are for grains of all orientations side by side.", "While one sign of carrier conducts, the coefficient depends on how the relaxation time changes with energy, and not on its length. The second set of values has scattering in proportion to the density of states, which in doped crystals missed measurements by more, nearly always falling short, and sometimes had the wrong sign.", "Doping only moves the Fermi level in the static crystal's bands, which is crude at 10²¹ per cm³. Phonon drag and polarons are left out, and whether the crystal can be so doped or so heated isn't calculated.", "The remaining notes are on the crystal's structure and ground state.", "In our tests on thirteen oxides of pentavalent V, the gap in r²SCAN was from 13% narrower than the measured one to 30% wider, and more often wider."], "caution": "Some of these results are doubtful; see the notes after them.", "structure": {"cell": {"a": 8.074, "c": 6.941}, "sites": [["Ga", "9b", 0.1253, 0.8747, 0], ["V", "3a", 0, 0, 0.594], ["O", "3a", 0, 0, 0.8521], ["O", "9b", 0.2031, 0.7969, 0.774], ["O", "9b", 0.2201, 0.7799, 0.1869]], "relaxed_in": "r²SCAN", "starting_structure": "a calculated one, made by putting other elements into a structure from the Materials Project or the Crystallography Open Database and relaxing it with the learned potential PET-OMat"}, "values": {"net_doping_per_cm3": [1e+18, 1e+19, 1e+20, 1e+21], "seebeck_coefficient_microvolt_per_K": {"300 K": [-840, -641, -443, -245], "600 K": [-874, -676, -478, -278], "900 K": [-884, -685, -487, -286]}, "seebeck_coefficient_with_scattering_by_density_of_states_microvolt_per_K": {"300 K": [-803, -605, -407, -214], "600 K": [-860, -662, -463, -264], "900 K": [-880, -682, -484, -284]}, "seebeck_coefficient_by_axis_microvolt_per_K": {"a": {"300 K": [-842, -644, -445, -248], "600 K": [-878, -680, -481, -281], "900 K": [-887, -688, -490, -289]}, "c": {"300 K": [-838, -640, -442, -244], "600 K": [-872, -673, -475, -275], "900 K": [-881, -683, -484, -284]}}, "conductivity_over_relaxation_time_1e18_per_ohm_m_s": {"300 K": [0.0034, 0.034, 0.34, 3.3], "600 K": [0.0024, 0.024, 0.24, 2.3], "900 K": [0.0017, 0.017, 0.17, 1.7]}, "conductivity_over_relaxation_time_by_axis_1e18_per_ohm_m_s": {"a": {"300 K": [0.0021, 0.021, 0.21, 2.0], "600 K": [0.0015, 0.015, 0.15, 1.5], "900 K": [0.0011, 0.011, 0.11, 1.1]}, "c": {"300 K": [0.006, 0.06, 0.6, 5.8], "600 K": [0.0041, 0.041, 0.41, 4.0], "900 K": [0.003, 0.03, 0.3, 2.9]}}, "fermi_level_above_the_conduction_band_bottom_eV": {"300 K": [-0.2, -0.14, -0.08, -0.01], "600 K": [-0.44, -0.32, -0.2, -0.08], "900 K": [-0.7, -0.52, -0.34, -0.16]}, "conductivity_mass_in_electron_masses": {"300 K": [8.3, 8.3, 8.3, 8.6], "600 K": [12, 12, 12, 12], "900 K": [16, 16, 16, 17]}, "seebeck_mass_in_electron_masses": {"300 K": [15, 15, 15, 14], "600 K": [9.6, 9.6, 9.5, 9.2], "900 K": [6.8, 6.8, 6.8, 6.5]}, "highest_power_factor_over_relaxation_time_1e10_W_per_m_K2_s": {"300 K": 20, "600 K": 18, "900 K": 14}, "doping_at_that_power_factor_per_cm3": {"300 K": 1e+21, "600 K": 1e+21, "900 K": 1e+21}, "seebeck_coefficient_at_that_power_factor_microvolt_per_K": {"300 K": -245, "600 K": -278, "900 K": -286}, "gap_of_these_bands_eV": 3.72}, "ground_state": {"method": "r²SCAN", "program": "dft", "energy_above_hull_meV_per_atom": 22, "magnetic_order": "none"}, "notes_on_the_results": {"notes": ["The electrons are so heavy that they may hop rather than move in bands, which the calculation assumes.", "The bands have a gap of 3.72 eV, against a gap of 3.72 eV without spin–orbit coupling.", "Within 0.3 eV of their bottom, the conduction bands have minima at a point near k = (0, 0.01, 0.53) (2 valleys, shared by 2 bands). Here k is in the reciprocal axes of the conventional cell. Valleys with a barrier of under 15 meV between them count as one.", "The highest power factor is sought among the dopings of 10¹⁷ to 10²¹ per cm³ that give the coefficient the carriers' own sign, and leave the Fermi level within 0.5 eV of the gap. At 300, 600 and 900 K it is still rising at one of those limits."], "on_the_method": {"known_error": "In our only tests with gaps over 1 eV in r²SCAN, on three oxides and TiCoSb, whose gaps reach 2.2 eV, it fell short of all 14 measured coefficients, typically by a third."}}, "run_times": {"this_property": ["r²SCAN+SOC single point with band energies, 2 runs (11 atoms, 100 k-points): 16 s (bands at 44 k-points) and 18 s (bands at 60 k-points) on 16 vCPUs (AMD EPYC).", "BoltzTraP2, band interpolation and Boltzmann transport (11 atoms, 18 bands, 76 irreducible k-points): 6 s on 4 vCPUs (AMD EPYC).", "BoltzTraP2, band interpolation and search for valleys (11 atoms, 18 bands, 76 irreducible k-points): 2 s on 4 vCPUs (AMD EPYC).", "Together these used 9.6 vCPU-minutes."]}}